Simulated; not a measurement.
{"formula": "Cu6Ga6Sn", "space_group": "Immm", "property": "plasma frequency and Fermi velocity", "method": {"name": "r²SCAN", "program": "The DFT code and BoltzTraP2 26.3.1", "known_error": "In our tests on 28 metals, its plasma frequencies missed the measured ones by 13% in the median and were mostly too high, most of all in the magnets Fe and FeSn, at 1.7 and 2.6 times the measured."}, "notes": ["BoltzTraP2 interpolated the bands from 9428 irreducible k-points. The sums over the Fermi surface are at 300 K, without spin–orbit coupling. The plasma frequency is Drude's, unscreened. All electrons are taken to have one mean free path λ, which isn't calculated. Correlations that make electrons heavier are left out.", "The remaining notes are on the crystal's structure and ground state.", "r²SCAN puts grey tin, the reference for Sn, about 0.1 eV per atom too far below white tin, the metal (against the real difference in Mehl et al., arXiv:2010.07168). So a metal's formation energy can be about 0.1 eV too high for each Sn atom, as our fit to measured intermetallics also finds, with a wide scatter. That changes its energy above the hull only where elemental Sn is a competing phase."], "structure": {"cell": {"a": 5.057, "b": 8.561, "c": 8.784}, "sites": [["Cu", "4g", 0, 0.2448, 0], ["Cu", "8k", 0.25, 0.25, 0.25], ["Ga", "4h", 0, 0.1508, 0.5], ["Ga", "4i", 0, 0, 0.1869], ["Ga", "4j", 0.5, 0, 0.3454], ["Sn", "2b", 0, 0.5, 0.5]], "relaxed_in": "r²SCAN", "starting_structure": "a calculated one from the Alexandria database"}, "values": {"plasma_frequency_eV": 6.8, "rms_fermi_velocity_1e5_m_per_s": 9.16, "resistivity_times_mean_free_path_1e-16_ohm_m2": 10.5, "lowest_plasma_frequency_eV": 6.65, "highest_plasma_frequency_eV": 6.91, "resistivity_times_mean_free_path_along_best_axis_1e-16_ohm_m2": 10.3, "resistivity_times_mean_free_path_along_worst_axis_1e-16_ohm_m2": 10.8}, "ground_state": {"method": "r²SCAN", "program": "dft", "energy_above_hull_meV_per_atom": 98, "magnetic_order": "none"}, "notes_on_the_results": {"notes": ["The plasma frequency is 6.91 eV along a, 6.84 along c and 6.65 along b, with a root mean square of 6.80. On their own k-mesh, these sums have 0.31 states per eV and atom at the Fermi level.", "The resistivity times λ is 10.3 × 10⁻¹⁶ Ω m² along b, 10.4 along a and 10.8 along c, with a harmonic mean of 10.5."]}, "run_times": {"this_property": ["r²SCAN single point with band energies, 24 runs (13 atoms, 256 k-points): from 22 s (bands at 320 k-points) to 1.7 min (bands at 943 k-points) on 16 vCPUs, summing to 20 min.", "BoltzTraP2, band interpolation and Boltzmann transport, 4 runs (13 atoms): from 20 s (9 bands, 72 irreducible k-points) to 28 s (9 bands, 1,245 irreducible k-points) on 4 vCPUs (AMD EPYC), summing to 93 s.", "BoltzTraP2, band interpolation and Boltzmann transport, 2 runs (13 atoms, 9 bands): 50 s (3,357 irreducible k-points) and 4.5 min (9,428 irreducible k-points) on 32 vCPUs.", "Together these used 8.2 vCPU-hours."]}}